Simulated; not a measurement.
{"formula": "K3BiO3", "space_group": "I-43m", "property": "band gap under pressure", "method": {"name": "r²SCAN, from cells of slightly less and more volume with the shape and atoms relaxed, at 0 K", "program": "dft", "known_error": "In our tests of r²SCAN on nine mostly stiff crystals without moments, the gap's dE/d ln V was on average 1.0 eV from the measured one and its dE/dP 7 meV per GPa, though a soft crystal's error per GPa can be many times that."}, "notes": ["The slopes leave out spin–orbit coupling, which can change them.", "The remaining notes are on the crystal's structure and ground state.", "With spin–orbit coupling a gap in r²SCAN is usually too narrow, so it needn't be nearer the real one than the gap without."], "caution": "Some of these results are doubtful; see the notes after them.", "structure": {"cell": {"a": 10.69}, "sites": [["K", "24g", 0.1217, 0.1217, 0.3944], ["Bi", "8c", 0.3522, 0.3522, 0.3522], ["O", "24g", 0.1321, 0.1321, 0.6592]], "relaxed_in": "r²SCAN", "starting_structure": "a calculated one from the Materials Project"}, "values": {"gap_slope_with_pressure_meV_per_GPa": -10.5, "gap_slope_with_log_volume_eV": 0.31, "least_direct_gap_slope_with_log_volume_eV": 0.33, "hydrostatic_bulk_modulus_GPa": 29.3}, "ground_state": {"method": "r²SCAN", "program": "dft", "energy_above_hull_meV_per_atom": 0, "band_gap_eV": 3.36, "band_gap_with_spin_orbit_eV": 3.21, "magnetic_order": "none"}, "notes_on_the_results": {"notes": ["With 2% less and more volume (steps of 0.02 in ln V), and the shape and atoms relaxed, the pressure changes by +0.62 and −0.55 GPa, which is a bulk modulus of 29.3 GPa.", "The r²SCAN gap changes by −7 meV when squeezed and by +5 meV when stretched, so dE/d ln V is 0.31 eV and dE/dP is −10.5 meV per GPa.", "The least direct gap changes by −7 meV when squeezed and by +6 meV when stretched, so its dE/d ln V is 0.33 eV and its dE/dP is −11.4 meV per GPa.", "A slope of under 1 eV in the volume is within the method's error, so even its sign is unsure.", "The remaining notes are on the crystal's structure and ground state.", "Learned potentials relaxed some other structures of this formula and put them higher, and DFT didn't calculate them, so one may still be lower.", "Without spin–orbit coupling, a wide gap in r²SCAN of an oxide of Bi is typically within about 10% of the measured edge of absorption."]}, "run_times": {"this_property": ["r²SCAN relaxation in a fixed cell, 3 runs (28 atoms, 4×4×4 k-mesh): from 21 s (3 steps) to 29 s (4 steps) on 16 vCPUs (AMD EPYC), summing to 78 s.", "r²SCAN single point with band energies, 3 runs (28 atoms, 3×3×3 k-mesh, bands at 8 k-points): 25 to 27 s each on 4 vCPUs (AMD EPYC), summing to 77 s.", "Together these used 26 vCPU-minutes."]}}